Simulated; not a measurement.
{"formula": "Hf3MnIr2", "space_group": "P4/mmm", "property": "orbital make-up of the electronic states", "method": {"name": "r²SCAN, with Löwdin's projections of the states", "program": "our DFT code", "known_error": "In our tests on 61 crystals, our DFT code and VASP agreed within 0.05 eV on a centre and 1 point on a share nine times in ten, but another choice of orbitals often changes a share by 10 to 60% of itself, and typically moves a centre by 0.1 eV, or by 0.3 for an early metal's d and 0.7 for a metal's p."}, "notes": ["Our DFT code projects the states on free atoms' orbitals, made orthogonal by Löwdin's method, and our own script averages over energy, so counts and shares are approximate.", "A shell's centre is the mean energy of the middle 80% of its filled states, over all its element's atoms, and its marks are the means around their 10% and 90% points. Its count includes its share of the bonds, so a formally empty shell has one too.", "Energies are from the Fermi level, and states are counted down to −12 eV, or −17 for Hf 5d. A shell may have gaps between its marks, so its centre is a mean and needn't be a level. Weight in a distant band can pull a mark far out, and the centre too.", "Densities of states are of both spins, and are converged to about 5%, except beside narrow peaks and in dips. Those at the Fermi level are averaged over about 0.1 eV, so beside a steep edge they take in its tail.", "The rest of the states lies in shells that aren't named, such as most elements' outer s, or in no orbital, as between the atoms. Most metals' empty p shells aren't projected on, so their neighbours' counts and shares take in part of that weight.", "These states are calculated without spin–orbit coupling, which would split Hf 5d and Ir 5d."], "values": {"filled_shells": {"Hf 5d": {"electrons_per_atom": 3.0, "centre_eV": -3.21, "lower_mark_eV": -5.6, "upper_mark_eV": -1.1}, "Mn 3d": {"electrons_per_atom": 6.0, "centre_eV": -1.49, "lower_mark_eV": -2.8, "upper_mark_eV": -0.8}, "Ir 5d": {"electrons_per_atom": 7.9, "centre_eV": -3.72, "lower_mark_eV": -5.3, "upper_mark_eV": -1.8}}, "states_at_the_fermi_level_per_eV_per_atom": 0.4, "mean_states_per_eV_per_atom_in_ranges_from_the_fermi_level": {"−1.5 to 0 eV": 0.76, "−0.3 to 0 eV": 0.41, "0 to 0.3 eV": 0.45, "0 to 1.5 eV": 0.89}, "shares_at_the_fermi_level_percent": {"Ir 5d": 38, "Hf 5d": 37, "Mn 3d": 7, "the rest": 18}, "states_at_the_fermi_level_per_eV_per_atom_of_its_element": {"Hf 5d": 0.29, "Mn 3d": 0.17, "Ir 5d": 0.45}}, "structure": {"cell": {"a": 3.259, "c": 9.483}, "sites": [["Hf", "1a", 0, 0, 0], ["Hf", "2g", 0, 0, 0.3413], ["Mn", "1d", 0.5, 0.5, 0.5], ["Ir", "2h", 0.5, 0.5, 0.1659]], "relaxed_in": "r²SCAN", "starting_structure": "a calculated one from the Alexandria database"}, "ground_state": {"method": "r²SCAN", "program": "our DFT code", "energy_above_hull_meV_per_atom": 65, "magnetic_order": "none"}, "notes_on_the_results": {"notes": ["Within 1.5 eV of the Fermi level the density of states, per eV and atom and averaged over about 0.1 eV, is highest (1.45) at the lower end of that range. Within 1.5 eV of the Fermi level it is lowest (0.23) at −0.50 eV."]}, "run_times": {"this_property": ["Our DFT code, r²SCAN single point with density of states (6 atoms, 484 k-points, 2,800-point k-mesh for the density of states): 36 s on 4 vCPUs (AMD EPYC)."]}}